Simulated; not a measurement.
{"material": "amorphous SiO₂/largely crystalline HfO₂ with an oxide layer of 50% Ba and 50% Yb", "family": "dipole layers between amorphous silica and largely crystalline hafnia", "design": {"dopant": "Ba", "codopant": "Yb", "share": 50}, "added_cations_1e14_per_cm2": {"Ba": 3.63, "Yb": 3.63}, "method": "Learned potentials made this structure. NEP89 quenched the two films, and PET-MAD relaxed them, and then, with every mass set to 25 u, melted the middle of the stack at 5000 K, held it at 3200 K for 4.5 ps, cooled it to 1400 K in 9 ps and then to 100 K, and relaxed it. r²SCAN in VASP at 420 eV (PAW, Γ point, dipole correction) then relaxed it for up to 12 steps, towards 0.12 eV/Å. Atoms tagged 0 stayed where the potentials put them, and those tagged 2 moved as one body. A threshold shift is the vacuum step of a blank, which is the same stack with a layer of HfO₂, less this stack's. The learned potential is poor for open 4f shells, so it melted Lu in place of Yb, and only the DFT relaxation tells the two apart. There Yb is trivalent, with its 4f electrons held in the core, so their levels are left out of the gap. Our DFT code has no PAW file of Eu, Gd or Yb with 4f in the core, so VASP calculated these cells. The undoped ones are our DFT code's.", "check_against_measurements": "This method missed its check: for six elements, differences between mean shifts were 0.32 V off, where 0.25 was allowed and predicting no change gives 0.44. That supports a large change's direction, and not its size. The other quantities are unchecked. No measured shift was compared for Ba. No measured shift was compared for Yb.", "limits": "There is no silicon channel, gate metal or fixed charge, and the layer was put at the interface by hand. The potentials have no explicit long-range electrostatics. PET-MAD's energies favour large dipoles more than r²SCAN's do, so it probably exaggerates differences between layers. The slab's free faces can set its gap. The melt's height is fixed by an assumed volume for each oxide, which the added thickness mostly repeats.", "note": "This is one small glass. Its step scatters from glass to glass by 0.6 to 1.2 V, depending on the layer, so only the mean of many is a prediction. A state's shares are of its weight inside VASP's PAW spheres, and another division would give other shares.", "zero_of_the_shifts": "The blank only adds HfO₂ to HfO₂, which should shift nothing, yet its vacuum step lies 0.26 ± 0.05 V from that of the stack with no layer, for an unknown cause. So the zero of these shifts is unsure by about that much, and those from the blank were mostly more negative than the measured ones.", "threshold_shift_of_all_cells_V": {"mean": -0.922, "standard_error": 0.08, "cells": 127, "mean_from_the_stack_with_no_layer": -0.654}, "r2SCAN": {"vacuum_step_hafnia_less_silica_eV": -1.069, "slab_gap_eV": 3.861, "highest_filled_state_shares": {"O": 0.92, "Si": 0.0, "Hf": 0.0, "Ba": 0.01, "Yb": 0.07}, "lowest_empty_state_shares": {"O": 0.15, "Si": 0.0, "Hf": 0.85, "Ba": 0.0, "Yb": 0.0}, "threshold_shift_V": 0.118, "largest_force_left_eV_per_angstrom": 0.317, "dopants": {"Ba": {"effective_coordination_number": 5.06, "oxygen_bond_angstrom": 2.674, "share_of_its_oxygens_on_Si": 0.5, "share_of_its_oxygens_on_Hf": 0.44}, "Yb": {"effective_coordination_number": 4.86, "oxygen_bond_angstrom": 2.184, "share_of_its_oxygens_on_Si": 0.79, "share_of_its_oxygens_on_Hf": 0.26}}, "Si_O_Si_bridges": 40, "oxygens_on_one_Si": 16, "O_O_bonds": 0}, "structure_from_the_learned_potentials": {"cell_angstrom": [10.5, 10.5, 29.0], "elements": "O O O O Si O O Si O O O Si O O Si O O Si O O O O O O O O O O Si O Si O Si O O Si O Si O O O O Si O Si O O Si O O Si Si Si O O Si O O O O O Si Si O Si Si O Si Si Si O O O O O O O O O O Hf Hf Hf Hf Hf O Hf O O Hf Hf O O O O O O O O Hf O O O Hf Hf O Hf O O Hf Hf O Hf O O Hf O O O O O O Hf O O Hf Hf Hf O O Hf Hf Hf O Hf O O O O O O O O O O Ba O O O O Yb Ba Yb O O Yb O O Yb O Ba Ba", "tags": "010000101011000010001100101101100111011101101010101010001111111000110110212121212221211122121222221122121221111222212111122112112111222211111221111111111111111111", "positions_angstrom": [[1.927, 1.31, 7.522], [6.128, 8.0, 16.772], [3.949, 4.829, 5.751], [0.362, 1.265, 5.401], [1.901, 1.433, 5.889], [4.692, 8.739, 5.267], [6.42, 5.108, 16.109], [2.369, 4.428, 5.881], [1.454, 0.504, 13.873], [0.579, 6.617, 7.325], [8.818, 3.575, 10.72], [7.466, 6.549, 13.039], [9.398, 4.539, 7.102], [5.057, 4.369, 7.952], [8.849, 8.543, 5.947], [2.846, 0.21, 5.375], [8.08, 10.127, 13.83], [0.757, 1.27, 8.639], [10.086, 7.746, 5.226], [2.122, 8.178, 5.746], [7.028, 0.76, 11.51], [0.598, 2.613, 9.541], [7.41, 8.107, 5.314], [7.438, 3.297, 8.327], [7.616, 4.911, 13.223], [5.612, 6.641, 6.561], [5.037, 7.817, 9.496], [1.154, 8.804, 11.697], [5.364, 5.053, 6.521], [3.747, 1.631, 12.902], [4.262, 3.058, 13.582], [6.166, 9.104, 7.385], [8.04, 3.655, 6.85], [5.992, 2.393, 9.93], [5.06, 3.891, 12.484], [8.432, 8.776, 8.985], [9.86, 1.13, 7.834], [4.967, 1.591, 15.915], [3.653, 9.484, 13.578], [9.655, 0.156, 11.777], [2.357, 2.89, 5.328], [7.553, 7.529, 9.539], [6.01, 6.647, 15.726], [6.804, 4.389, 6.04], [3.028, 0.477, 13.783], [1.598, 4.3, 7.337], [7.676, 10.284, 9.187], [5.981, 8.136, 6.077], [6.924, 7.159, 14.448], [1.528, 5.65, 5.126], [6.543, 0.714, 9.958], [9.491, 1.085, 6.247], [6.117, 3.822, 9.042], [8.904, 10.156, 5.795], [3.611, 9.394, 7.573], [0.962, 7.053, 5.808], [5.544, 2.463, 14.635], [9.715, 8.819, 9.908], [0.65, 4.226, 11.78], [1.012, 0.108, 9.724], [0.078, 5.117, 9.417], [8.335, 0.653, 12.598], [6.26, 6.871, 10.187], [8.875, 8.168, 7.521], [4.966, 9.235, 8.464], [0.256, 5.11, 7.84], [6.254, 5.173, 9.999], [10.386, 3.81, 10.429], [3.306, 9.262, 5.974], [0.199, 9.72, 10.834], [5.166, 10.49, 9.472], [8.444, 2.309, 6.027], [2.504, 6.487, 23.812], [0.527, 2.902, 18.06], [2.5, 1.238, 23.814], [2.631, 2.654, 19.747], [6.002, 8.927, 23.87], [0.335, 5.58, 18.047], [4.249, 1.278, 21.86], [3.557, 0.886, 15.409], [9.503, 5.116, 22.34], [4.252, 2.531, 23.444], [0.753, 7.78, 23.442], [9.495, 4.048, 18.541], [7.751, 7.78, 23.442], [1.029, 8.346, 18.9], [0.628, 6.568, 19.681], [9.468, 0.137, 20.118], [7.751, 1.28, 21.859], [0.752, 2.53, 23.443], [0.856, 1.697, 19.675], [2.503, 8.928, 23.874], [7.848, 2.839, 18.045], [0.754, 4.001, 22.054], [0.748, 1.279, 21.858], [2.503, 3.679, 23.872], [9.501, 6.484, 23.812], [7.75, 6.53, 21.857], [9.459, 2.653, 20.047], [7.903, 10.399, 15.85], [6.0, 6.487, 23.812], [9.502, 3.676, 23.865], [4.261, 0.18, 18.192], [2.505, 10.366, 22.345], [9.749, 9.46, 18.466], [6.002, 1.238, 23.814], [6.002, 5.116, 22.341], [7.782, 5.335, 18.254], [9.188, 7.806, 19.433], [7.722, 6.537, 19.808], [2.487, 9.561, 18.259], [7.752, 9.253, 22.054], [6.002, 10.367, 22.344], [9.503, 8.924, 23.865], [6.003, 3.678, 23.869], [7.746, 1.487, 19.657], [4.25, 6.528, 21.855], [2.489, 8.878, 16.42], [7.685, 10.346, 18.165], [9.503, 5.323, 20.257], [6.198, 7.814, 19.71], [4.252, 4.001, 22.055], [4.252, 7.778, 23.442], [5.854, 0.179, 16.064], [6.006, 5.266, 20.196], [7.753, 2.531, 23.443], [5.824, 9.337, 18.507], [6.066, 4.106, 18.185], [4.252, 9.251, 22.055], [2.508, 0.112, 20.197], [4.2, 1.522, 19.78], [4.338, 6.485, 19.695], [9.504, 10.366, 22.342], [0.756, 9.252, 22.056], [2.503, 5.116, 22.342], [7.752, 4.003, 22.053], [6.019, 0.075, 20.176], [5.93, 2.628, 19.706], [8.595, 1.632, 15.806], [6.347, 6.944, 11.824], [0.814, 0.312, 18.117], [9.503, 1.234, 23.815], [0.751, 6.527, 21.858], [2.472, 5.819, 20.142], [3.127, 3.694, 14.508], [0.788, 2.186, 15.601], [8.974, 7.015, 12.802], [3.942, 8.211, 18.776], [9.746, 4.226, 15.097], [9.415, 9.274, 16.492], [7.062, 3.353, 11.835], [0.194, 8.771, 14.153], [7.812, 3.513, 15.051], [4.476, 6.861, 15.204], [1.288, 6.462, 13.968], [10.219, 5.282, 13.316], [8.248, 2.177, 13.174], [4.472, 5.34, 18.1], [4.311, 8.986, 15.498], [5.004, 2.586, 17.175], [2.958, 7.043, 12.26], [2.414, 5.537, 16.181]]}, "structure_after_r2SCAN": {"cell_angstrom": [10.5, 10.5, 29.0], "elements": "O O O O Si O O Si O O O Si O O Si O O Si O O O O O O O O O O Si O Si O Si O O Si O Si O O O O Si O Si O O Si O O Si Si Si O O Si O O O O O Si Si O Si Si O Si Si Si O O O O O O O O O O Hf Hf Hf Hf Hf O Hf O O Hf Hf O O O O O O O O Hf O O O Hf Hf O Hf O O Hf Hf O Hf O O Hf O O O O O O Hf O O Hf Hf Hf O O Hf Hf Hf O Hf O O O O O O O O O O Ba O O O O Yb Ba Yb O O Yb O O Yb O Ba Ba", "tags": "010000101011000010001100101101100111011101101010101010001111111000110110212121212221211122121222221122121221111222212111122112112111222211111221111111111111111111", "positions_angstrom": [[1.927, 1.31, 7.522], [6.046, 8.041, 16.64], [3.949, 4.829, 5.751], [0.362, 1.265, 5.401], [1.901, 1.433, 5.889], [4.692, 8.739, 5.267], [6.332, 5.129, 15.985], [2.369, 4.428, 5.881], [1.462, 0.533, 13.646], [0.579, 6.617, 7.325], [8.762, 3.57, 10.676], [7.465, 6.545, 12.995], [9.398, 4.539, 7.102], [5.057, 4.369, 7.952], [8.849, 8.543, 5.947], [2.846, 0.21, 5.375], [8.079, 10.105, 13.742], [0.757, 1.27, 8.639], [10.086, 7.746, 5.226], [2.122, 8.178, 5.746], [7.045, 0.798, 11.482], [0.57, 2.606, 9.538], [7.41, 8.107, 5.314], [7.438, 3.297, 8.327], [7.606, 4.904, 13.214], [5.612, 6.641, 6.561], [5.026, 7.817, 9.478], [1.167, 8.786, 11.664], [5.364, 5.053, 6.521], [3.774, 1.672, 12.709], [4.235, 3.113, 13.404], [6.166, 9.104, 7.385], [8.04, 3.655, 6.85], [5.979, 2.398, 9.911], [5.013, 3.988, 12.322], [8.432, 8.794, 8.978], [9.86, 1.13, 7.834], [4.94, 1.64, 15.713], [3.694, 9.527, 13.396], [9.678, 0.184, 11.722], [2.357, 2.89, 5.328], [7.543, 7.558, 9.531], [5.938, 6.672, 15.602], [6.804, 4.389, 6.04], [3.036, 0.511, 13.565], [1.598, 4.3, 7.337], [7.676, 10.303, 9.161], [5.981, 8.136, 6.077], [6.902, 7.189, 14.377], [1.528, 5.65, 5.126], [6.543, 0.733, 9.935], [9.491, 1.085, 6.247], [6.119, 3.83, 9.044], [8.904, 10.156, 5.795], [3.611, 9.394, 7.573], [0.962, 7.053, 5.808], [5.538, 2.529, 14.448], [9.721, 8.828, 9.889], [0.575, 4.17, 11.796], [1.037, 0.093, 9.696], [0.066, 5.1, 9.416], [8.361, 0.665, 12.546], [6.257, 6.881, 10.164], [8.875, 8.168, 7.521], [4.966, 9.235, 8.464], [0.256, 5.11, 7.84], [6.273, 5.199, 9.961], [10.341, 3.792, 10.419], [3.306, 9.262, 5.974], [0.219, 9.716, 10.809], [5.169, 10.493, 9.466], [8.444, 2.309, 6.027], [2.443, 6.487, 23.601], [0.503, 2.922, 17.884], [2.439, 1.238, 23.604], [2.584, 2.635, 19.545], [5.941, 8.927, 23.66], [0.266, 5.604, 17.852], [4.188, 1.278, 21.65], [3.543, 0.922, 15.201], [9.442, 5.116, 22.13], [4.191, 2.531, 23.234], [0.692, 7.78, 23.232], [9.448, 4.063, 18.285], [7.69, 7.78, 23.231], [0.978, 8.338, 18.713], [0.564, 6.562, 19.487], [9.41, 0.138, 19.944], [7.69, 1.28, 21.649], [0.691, 2.53, 23.232], [0.785, 1.703, 19.476], [2.442, 8.928, 23.663], [7.768, 2.874, 17.775], [0.693, 4.001, 21.844], [0.687, 1.279, 21.648], [2.442, 3.679, 23.661], [9.44, 6.484, 23.602], [7.688, 6.53, 21.647], [9.368, 2.646, 19.787], [7.872, 10.37, 15.734], [5.939, 6.487, 23.602], [9.441, 3.676, 23.655], [4.212, 0.171, 17.99], [2.444, 10.366, 22.135], [9.709, 9.441, 18.325], [5.941, 1.238, 23.604], [5.941, 5.116, 22.131], [7.729, 5.354, 18.063], [9.149, 7.79, 19.285], [7.677, 6.528, 19.618], [2.428, 9.565, 18.094], [7.691, 9.253, 21.844], [5.941, 10.367, 22.134], [9.442, 8.924, 23.655], [5.942, 3.678, 23.658], [7.685, 1.504, 19.439], [4.189, 6.528, 21.645], [2.428, 8.963, 16.238], [7.615, 10.359, 18.011], [9.447, 5.298, 20.047], [6.145, 7.79, 19.521], [4.191, 4.001, 21.844], [4.191, 7.778, 23.232], [5.844, 0.245, 15.858], [5.952, 5.257, 19.999], [7.692, 2.531, 23.232], [5.758, 9.328, 18.365], [6.01, 4.134, 18.003], [4.191, 9.251, 21.845], [2.463, 0.11, 20.002], [4.15, 1.509, 19.582], [4.28, 6.49, 19.51], [9.443, 10.366, 22.132], [0.695, 9.252, 21.845], [2.442, 5.116, 22.131], [7.691, 4.003, 21.843], [5.938, 0.071, 20.001], [5.882, 2.609, 19.494], [8.651, 1.557, 15.712], [6.343, 6.952, 11.799], [0.749, 0.309, 17.95], [9.442, 1.234, 23.604], [0.69, 6.527, 21.647], [2.414, 5.818, 19.945], [3.089, 3.7, 14.347], [0.805, 2.138, 15.446], [8.976, 7.003, 12.763], [3.876, 8.221, 18.619], [9.728, 4.229, 15.121], [9.334, 9.194, 16.385], [7.049, 3.335, 11.841], [0.228, 8.773, 14.097], [7.82, 3.474, 15.062], [4.416, 6.912, 15.051], [1.282, 6.451, 13.92], [10.182, 5.276, 13.312], [8.286, 2.182, 13.153], [4.42, 5.37, 17.919], [4.275, 9.051, 15.34], [4.948, 2.621, 16.984], [3.03, 7.044, 12.244], [2.39, 5.496, 16.071]]}, "run_times": ["melt and quench of 2 cells with the learned potential PET-MAD, 64 runs (162 atoms): 2,030 to 5,521 s each on 4 vCPUs (AMD EPYC, Intel Xeon).", "r²SCAN relaxation in VASP, 128 runs (162 atoms): 865 to 6,816 s each on 16 vCPUs (AMD EPYC, Intel Xeon).", "HSE06 single point in VASP, 4 runs (162 atoms): 1,138 to 2,024 s each on 16 vCPUs (AMD EPYC, Intel Xeon)."]}